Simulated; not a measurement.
{"title": "Selective deposition: binding and first reactions of AlEt₃ [triethylaluminium] on bare Cu(111)", "notation": "A star marks what is bound to the surface. Et is ethyl.", "series": [{"series": "Selective deposition: AlEt₃ [triethylaluminium] on each surface", "what_changes": "the surface"}, {"series": "Selective deposition: each precursor on bare Cu(111)", "what_changes": "the precursor"}], "method": {"slab": "The slab was cut from the bulk crystal, with 4 atomic layers. The lowest 2 are held at the bulk's places. For this record DFT relaxed all but the 32 held atoms of the slab's 64 (Cu₆₄), in a periodic cell of 10.07 by 10.07 Å at 120° (0.88 nm²) that is 27.5 Å high.", "dft": "Plane-wave PAW DFT, with a cutoff of 510 eV (around which the plane waves fade out), a 4×4 mesh of k-points shifted from Γ by 0.5 and 0.5 of a step, Gaussian smearing of 0.2 eV and a dipole correction. Each gas is one molecule in a box, at the same cutoff. Structures were converged on r²SCAN+rVV10's own forces, to 0.03 eV/Å unless a doubt says otherwise, by our optimiser, in which a learned potential only chooses the next point. Each energy is then a single point with a search for lower electronic states, magnetic ones included. The values in optB88-vdW, rev-vdW-DF2 and RPBE are such single points on r²SCAN+rVV10's structures, and not those methods' own minima or saddles. RPBE has no dispersion term, so can put a state that dispersion binds, as it does a large adsorbed molecule, far too high.", "search_for_poses": "Poses of the whole molecule were proposed by the learned potential PET-MAD-S 1.6.0 and another learned potential, from 240 starts and by brief heating. DFT relaxed 6 of the lowest. The bound state is the lowest that stayed whole, of those and of the reactions' own starts, and a lower one may exist.", "search_for_reactions": "The sorts of reaction were chosen by rule, from the molecule's groups and the face's sites. Each was searched with the potential PET-MAD (PET-MAD-S 1.6, learned from r²SCAN without spin), with D3(BJ) added, from many docked starts at a few sites of each kind and from the lowest poses, by climbing from half-made bonds and by driving them. DFT followed the likeliest paths of the likeliest sorts, going by their tops and by how firmly their products are held. A product is its own path's, and a lower one may lie at another site. A saddle has a negative curvature in DFT, and was followed down on both sides. No barrier was searched for between the gas, the bound state and a path's own start. A lower path, or another reaction altogether, may exist.", "warnings": "The optimiser's points go through the program's interface for dynamics, which can warn of a trajectory's energy whenever the search jumps to an unrelated structure. A real change of electronic state at a given structure shows against its single point, and is then listed as a doubt.", "states": "All of these are r²SCAN+rVV10's, unless a key names another method. An atom's number is its place in the cell, and a bonded neighbour is any atom within about 1.3 times the sum of the covalent radii, which at a saddle can be a mere contact. Energies count from the surface before the step, with any arriving gas far away. An imaginary wavenumber is from DFT's curvature along a direction that the optimiser's model gave, so its size is a lower limit. Bader's charges are left out where their basins were doubtful, and on a slab with covalent bonds between like atoms, where their signs can mislead. Löwdin's are on another scale, and are too positive by the electrons that their orbitals miss, as their mean shows. Where a molecule has no bound empty level, its LUMO is a state of its box. A d band's centre is taken from 10 eV below the Fermi level to 5 eV above. The dipole is the whole cell's, and is positive where its positive end is on top. Lists of vibrations hold the other atoms still, and so can give a smaller imaginary one. Positions are those of the molecule and the atoms that hold it, with the vacuum along +z."}, "known_errors": ["This method's transition states missed our check against measurements: r²SCAN+rVV10 put 18 of 19, mostly of small molecules on silicon and metals, lower against the gas than experiments do, and was off by 0.38 eV on average (76% of their mean size, or 3.7 decades in a rate at 250 °C), and rev-vdW-DF2 by 0.30 eV (59%). A second check judged r²SCAN+rVV10's mean errors by pass marks that we fixed beforehand. Its measurements are mostly of small molecules, and its desorptions mostly of weakly bound ones, near 200 K. The 55 free-energy barriers to desorption from metals were 22% off, mostly too high, which passes, but is no better than guessing one value for all (rev-vdW-DF2 was 30% off, mostly too low, and misses). Without Au and Ag r²SCAN+rVV10's error is 32%, which would miss. The 31 on bare oxides and graphite were 18% off, which passes (rev-vdW-DF2 was 29% off, and misses). The 20 prefactors of desorption were 1.5 decades off, mostly too high, which only just passes, but is no better than guessing one value for all. The 16 free-energy barriers to a first reaction on metals were 26% off, mostly too low, which misses (rev-vdW-DF2 was 26% off, mostly too low, and misses). The 14 free-energy barriers to a layer's decomposition on metals were 51% off, mostly too high, which misses, and is no better than guessing one value for all (rev-vdW-DF2 was 50% off, and misses). The worst was four times too high, in a perfect layer that left its fragments no free site, and 3 more layers gave no value. The 10 chances that a precursor reacts at a collision were 4.2 decades off, too high in 8, which misses, and is no better than guessing one value for all (rev-vdW-DF2 was 4.0 decades off, too high in 8, and misses). About half of those references are our estimates from the dose that saturates a face, whereas the calculation is for its best site. The 12 chances that H₂ or CH₄ reacts at a collision with a metal were 1.6 decades off, too high in 12, which passes (rev-vdW-DF2 was 1.0 decades off, too high in 10, and passes). The 43 full layers' densities were 27% off, which misses. On metals the outcome was right for 42 of 43 molecules that react on heating, and 18 of 27 that leave whole, which misses. Another 5 of its slowest cases hadn't ended. No rate was checked for a precursor of Mo, Ru or Hf, on a native oxide, or for any precursor on a layer.", "In r²SCAN+rVV10, 39 bound states moved by 0.02 eV on average (1% of the binding), and by 0.2 eV at most. The tops of 34 fastest reactions moved by 0.11 eV (11% of the barrier): four were lower by 0.1 to 0.5 eV, and three were higher, the worst by 0.8 and 1.2 eV. Once a slower reaction's top fell by 0.5 eV, which made it the fastest. Both searches share their potentials and their rules for sites, so they can miss the same path.", "Outside the rates, energies are electronic ones, extrapolated to no smearing, with no zero-point, thermal or entropy terms and no spin–orbit coupling. They hold for this slab and coverage, and the slab's size wasn't varied for this case.", "The face is one ideal slab, without steps, defects or impurities other than any that its description names, and it carries one such molecule in each cell.", "These are calculated steps on ideal slabs, and no forecast of whether or where a film grows, even where the methods agree. A rule that we built on such steps called 22 of 50 published cases of selective deposition rightly (44%), where always saying “no selectivity” gets 25."], "doubts": ["Some of these results are doubtful; see the notes after them."], "binding": {"value": {"quantity": "adsorption energy, which is negative where it binds. With its sign turned it's the barrier to desorption, if none lies in the way of adsorption", "eV": {"r²SCAN+rVV10": -1.45, "optB88-vdW": -1.1, "rev-vdW-DF2": -1.02, "RPBE": 0.66}, "agreement": "The slab's 3 methods with dispersion agree on the sign, and span 0.43 eV, or 30% of r²SCAN+rVV10's value. RPBE, without dispersion, has the opposite sign to r²SCAN+rVV10."}, "relaxed_poses_above_the_lowest_in_r²SCAN+rVV10_eV": "0.00, 0.03, 0.03, 0.03, 0.04, 0.04. These are the relaxations' own energies, before any search for a lower magnetic state.", "held_by": "3 bonds between its Al and the face's Cu and 1 bond between its C and the face's Cu", "shortest_distances_Å": {"its Al to the face's Cu": 2.53, "its C to the face's Cu": 2.18}, "its_most_stretched_bond": "Al–C, by 11%", "states": {"the surface alone": {"bonded_neighbours_Å": {"Cu50": "9 Cu at 2.50 to 2.52", "Cu54": "9 Cu at 2.50 to 2.52"}, "bader_charges_e": {"Cu50": -0.03, "Cu54": -0.03}, "loewdin_charges_e": {"Cu50": 0.2, "Cu54": 0.2, "mean of all atoms": 0.23}, "work_function_eV": 4.93, "d_band_centres_from_the_fermi_level_eV": {"Cu50": -2.64, "Cu54": -2.64}, "dipole_e_Å": 0.0}, "the free molecule": {"bonded_neighbours_Å": {"Al65": "C81 1.96, C67 1.96, C74 1.96"}, "bader_charges_e": {"Al65": 2.32}, "loewdin_charges_e": {"Al65": 1.14, "mean of all atoms": 0.03}, "homo_lumo_gap_eV": {"r²SCAN+rVV10": 5.07}}, "the bound molecule": {"bonded_neighbours_Å": {"Cu50": "9 Cu at 2.48 to 2.54, Al65 2.59", "Cu54": "C81 2.18, Al65 2.53, 9 Cu at 2.54 to 2.69", "Al65": "C67 2.00, C74 2.00, C81 2.18, Cu54 2.53, Cu50 2.59, Cu55 2.60"}, "loewdin_charges_e": {"Cu50": 0.29, "Cu54": 0.47, "Al65": 0.39, "mean of all atoms": 0.17}, "work_function_eV": 4.3, "dipole_e_Å": 0.31}}, "vibrations": {"method": "r²SCAN+rVV10, harmonic, with imaginary wavenumbers written as negative", "moving_atoms": "C6H15Al", "zero_point_energy_less_the_reactants_eV": -0.03, "wavenumbers_per_cm": [3075, 3067, 3061, 3021, 3019, 3013, 3005, 2994, 2957, 2944, 2934, 2932, 2929, 2875, 2869, 1487, 1477, 1474, 1466, 1449, 1439, 1427, 1418, 1417, 1390, 1387, 1371, 1245, 1237, 1216, 1185, 1179, 1174, 1021, 1009, 1006, 975, 957, 947, 915, 892, 890, 625, 594, 531, 516, 488, 390, 305, 266, 245, 224, 204, 191, 178, 169, 140, 127, 115, 108, 89, 74, 65, 60, 50, 31]}, "positions_Å": "Cu50 3.76 16.72 12.13; Cu54 6.28 16.71 12.41; Cu55 5.02 18.91 12.13; Al65 4.85 17.54 14.33; C66 4.09 20.18 15.54; C67 5.28 19.27 15.23; H68 4.38 21.07 16.10; H69 3.60 20.53 14.62; H70 3.32 19.66 16.12; H71 5.74 18.94 16.18; H72 6.06 19.84 14.72; C73 1.99 16.87 15.28; C74 3.46 16.47 15.31; H75 1.54 16.64 14.30; H76 1.39 16.33 16.02; H77 1.84 17.94 15.44; H78 3.83 16.57 16.34; H79 3.56 15.40 15.06; C80 7.95 17.10 15.01; C81 6.68 16.39 14.53; H82 8.80 16.85 14.36; H83 7.86 18.18 15.00; H84 8.23 16.79 16.02; H85 6.01 16.25 15.41; H86 6.89 15.33 14.32"}, "reactions": [{"sort": "scission of one of its C–H bonds", "equation": "AlEt₃ → C₆H₁₄Al* + H*, by C–H scission", "reacting_bonds": {"where_the_path's_search_began": "at a C bonded to one Al, one C and two H, over one Cu atom", "bonds_to_break": ["C67–H71"], "pairs_that_the_search_drew_together": ["H71–Cu60", "C67–Cu60"]}, "outcome": "One saddle was found on the path. The product has a lower form, which a learned potential found and DFT relaxed, and the way to it wasn't calculated. The reaction energy is that form's.", "doubts": ["Some of these results are doubtful; see the notes after them."], "values": [{"quantity": "barrier, from the bound molecule to the highest saddle", "eV": {"r²SCAN+rVV10": 0.97, "optB88-vdW": 0.93, "rev-vdW-DF2": 0.94, "RPBE": 0.98}, "agreement": "The slab's 3 methods with dispersion span 0.04 eV, or 4% of r²SCAN+rVV10's value."}, {"quantity": "energy of the highest saddle, from the reactants apart", "eV": {"r²SCAN+rVV10": -0.47, "optB88-vdW": -0.17, "rev-vdW-DF2": -0.08, "RPBE": 1.64}, "agreement": "The slab's 3 methods with dispersion agree on the sign, and span 0.39 eV, or 83% of r²SCAN+rVV10's value. RPBE, without dispersion, has the opposite sign to r²SCAN+rVV10."}, {"quantity": "reaction energy with all the products on the surface, from the reactants apart", "eV": {"r²SCAN+rVV10": -1.15, "optB88-vdW": -0.58, "rev-vdW-DF2": -0.59, "RPBE": 1.19}, "agreement": "The slab's 3 methods with dispersion agree on the sign, and span 0.57 eV, or 50% of r²SCAN+rVV10's value. RPBE, without dispersion, has the opposite sign to r²SCAN+rVV10."}], "states": [{"state": "the path's start", "is": "a minimum", "energy_eV": -1.42, "lengths_Å": {"C67–H71": 1.11, "H71–Cu60": 2.07, "C67–Cu60": 2.39}, "bonded_neighbours_Å": {"Cu60": "9 Cu at 2.52 to 2.62, Al65 2.64", "C67": "H72 1.10, H71 1.11, C66 1.53, Al65 2.07", "H71": "C67 1.11"}, "bader_charges_e": {"Cu60": 0.05, "C67": -0.66, "H71": -0.04, "sum over the atoms from the gas": 0.09}, "work_function_eV": 4.41, "dipole_e_Å": 0.26, "other_bonds_since_the_reactants": "Cu55–Al65, Cu59–Al65 and Cu60–Al65 formed"}, {"state": "the saddle", "is": "a saddle", "energy_eV": -0.47, "lengths_Å": {"C67–H71": 2.58, "H71–Cu60": 2.12, "C67–Cu60": 2.07}, "imaginary_wavenumber_per_cm": 496, "bonded_neighbours_Å": {"Cu60": "C67 2.07, 9 Cu at 2.52 to 2.77, Al65 2.92", "C67": "H72 1.10, C66 1.51, Al65 1.96, Cu60 2.07", "H71": "Cu57 1.62, Cu61 1.64"}, "bader_charges_e": {"Cu60": 0.18, "C67": -0.79, "H71": -0.26, "sum over the atoms from the gas": -0.27}, "work_function_eV": 4.44, "dipole_e_Å": 0.24, "other_bonds_since_the_reactants": "Cu55–Al65, Cu57–H71, Cu59–Al65, Cu60–Al65 and Cu61–H71 formed"}, {"state": "the path's end", "is": "a minimum", "energy_eV": -0.87, "lengths_Å": {"C67–H71": 2.9, "H71–Cu60": 3.16, "C67–Cu60": 2.02}, "bonded_neighbours_Å": {"Cu60": "C67 2.02, 9 Cu at 2.52 to 2.61, Al65 2.66", "C67": "H72 1.10, C66 1.52, Al65 2.01, Cu60 2.02", "H71": "Cu62 1.65, Cu57 1.74, Cu61 1.78"}, "bader_charges_e": {"Cu60": 0.05, "C67": -0.8, "H71": -0.29, "sum over the atoms from the gas": -0.33}, "work_function_eV": 4.43, "dipole_e_Å": 0.25, "other_bonds_since_the_reactants": "Cu55–Al65, Cu57–H71, Cu59–Al65, Cu60–Al65, Cu61–H71 and Cu62–H71 formed"}, {"state": "the settled product", "bonded_neighbours_Å": {"Cu60": "C67 2.03, 9 Cu at 2.47 to 2.56, Al65 2.48", "C67": "H72 1.12, C66 1.54, Cu60 2.03, Cu57 2.25, Cu56 2.26, Al65 2.13", "H71": "Cu50 1.72, Cu61 1.73, Cu62 1.73"}, "bader_charges_e": {"Cu60": -0.03, "C67": -0.88, "H71": -0.3}, "work_function_eV": 4.41, "dipole_e_Å": 0.26}], "vibrations_at_its_top": {"method": "r²SCAN+rVV10, harmonic, with imaginary wavenumbers written as negative", "moving_atoms": "C6H15Al", "zero_point_energy_less_the_reactants_eV": -0.2, "wavenumbers_per_cm": [3068, 3060, 3025, 3013, 3011, 3003, 3001, 2988, 2988, 2942, 2938, 2935, 2878, 2841, 1482, 1470, 1463, 1445, 1442, 1434, 1420, 1413, 1385, 1377, 1370, 1314, 1237, 1236, 1228, 1199, 1175, 1166, 1044, 1023, 1017, 976, 952, 941, 914, 901, 882, 731, 616, 593, 565, 508, 461, 354, 311, 257, 249, 221, 211, 176, 154, 138, 116, 107, 103, 89, 74, 49, 47, 30, 21, -498]}, "positions_Å": {"the saddle": "Cu55 5.03 1.47 12.14; Cu57 5.01 5.83 12.14; Cu59 7.54 1.46 12.14; Cu60 6.31 3.63 12.49; Cu61 7.55 5.84 12.14; Al65 6.29 1.53 14.53; C66 7.69 4.17 15.11; C67 6.47 3.49 14.55; H68 7.78 5.23 14.86; H69 7.65 4.11 16.21; H70 8.62 3.68 14.81; H71 6.27 5.65 13.15; H72 5.55 4.04 14.79; C73 8.14 -0.81 15.33; C74 7.95 0.70 15.29; H75 8.33 -1.22 14.32; H76 9.00 -1.11 15.94; H77 7.26 -1.34 15.71; H78 7.87 1.08 16.33; H79 8.84 1.19 14.89; C80 4.11 -0.51 15.27; C81 4.50 0.97 15.21; H82 4.85 -1.11 15.80; H83 3.14 -0.67 15.75; H84 4.03 -0.95 14.26; H85 4.55 1.36 16.24; H86 3.70 1.55 14.73", "the settled product": "Cu50 3.76 -0.72 12.16; Cu55 5.04 1.42 12.14; Cu56 3.74 3.67 12.19; Cu57 5.00 5.77 12.22; Cu59 7.54 1.45 12.13; Cu60 6.28 3.66 12.17; Cu61 7.58 5.85 12.15; Cu62 6.28 8.00 12.17; Al65 6.37 2.49 14.34; C66 5.49 5.31 14.84; C67 5.22 4.20 13.81; H68 4.87 6.21 14.72; H69 5.30 4.94 15.86; H70 6.53 5.64 14.81; H71 7.55 7.28 13.11; H72 4.26 3.70 14.10; C73 9.06 1.81 15.57; C74 8.02 2.91 15.37; H75 9.91 2.14 16.19; H76 8.64 0.92 16.04; H77 9.48 1.47 14.61; H78 7.66 3.26 16.35; H79 8.50 3.79 14.92; C80 5.62 -0.20 15.50; C81 5.08 1.18 15.13; H82 5.96 -0.75 14.61; H83 6.48 -0.13 16.17; H84 4.87 -0.82 16.00; H85 4.75 1.71 16.04; H86 4.16 1.08 14.53"}, "notes_on_the_results": {"doubts": ["In the saddle the molecule comes within 2.9 Å of its periodic image, so the values are those of a crowded layer."]}}, {"sort": "scission of its Al–Et bond", "equation": "AlEt₃ → AlEt₂* + Et*", "reacting_bonds": {"where_the_path's_search_began": "with the molecule's Al brought to a Cu atom bonded to nine Cu, and its C to a Cu atom bonded to nine Cu", "bonds_to_break": ["Al65–C81"], "pairs_that_the_search_drew_together": ["Al65–Cu64", "C81–Cu63"]}, "outcome": "One saddle was found on the path.", "doubts": ["Some of these results are doubtful; see the notes after them."], "values": [{"quantity": "barrier, from the bound molecule to the highest saddle", "eV": {"r²SCAN+rVV10": 0.14, "optB88-vdW": 0.19, "rev-vdW-DF2": 0.16, "RPBE": 0.16}, "agreement": "The slab's 3 methods with dispersion span 0.05 eV, or 36% of r²SCAN+rVV10's value."}, {"quantity": "energy of the highest saddle, from the reactants apart", "eV": {"r²SCAN+rVV10": -1.3, "optB88-vdW": -0.91, "rev-vdW-DF2": -0.86, "RPBE": 0.83}, "agreement": "The slab's 3 methods with dispersion agree on the sign, and span 0.44 eV, or 34% of r²SCAN+rVV10's value. RPBE, without dispersion, has the opposite sign to r²SCAN+rVV10."}, {"quantity": "reaction energy with all the products on the surface, from the reactants apart", "eV": {"r²SCAN+rVV10": -1.42, "optB88-vdW": -1.02, "rev-vdW-DF2": -0.97, "RPBE": 0.66}, "agreement": "The slab's 3 methods with dispersion agree on the sign, and span 0.45 eV, or 32% of r²SCAN+rVV10's value. RPBE, without dispersion, has the opposite sign to r²SCAN+rVV10."}], "states": [{"state": "the saddle", "is": "a saddle", "energy_eV": -1.3, "lengths_Å": {"Al65–C81": 2.83, "Al65–Cu64": 2.51, "C81–Cu63": 2.08}, "imaginary_wavenumber_per_cm": 85, "bonded_neighbours_Å": {"Cu63": "C81 2.08, 9 Cu at 2.49 to 2.69, Al65 2.64", "Cu64": "9 Cu at 2.48 to 2.55, Al65 2.51", "Al65": "C67 1.98, C74 2.00, Cu64 2.51, Cu59 2.54, Cu63 2.64", "C81": "H85 1.10, H86 1.11, C80 1.53, Cu63 2.08"}, "bader_charges_e": {"Cu63": 0.0, "Cu64": -0.31, "Al65": 2.07, "C81": -0.3, "sum over the atoms from the gas": 0.24}, "work_function_eV": 4.27, "dipole_e_Å": 0.33, "other_bonds_since_the_reactants": "Cu59–Al65 formed"}, {"state": "the path's end", "is": "a minimum", "energy_eV": -1.42, "lengths_Å": {"Al65–C81": 4.04, "Al65–Cu64": 2.56, "C81–Cu63": 2.11}, "bonded_neighbours_Å": {"Cu63": "C81 2.11, 9 Cu at 2.45 to 2.62", "Cu64": "9 Cu at 2.50 to 2.54, Al65 2.56", "Al65": "C67 1.98, C74 2.00, Cu60 2.55, Cu64 2.56, Cu59 2.58", "C81": "H85 1.10, H86 1.11, C80 1.53, Cu63 2.11, Cu62 2.23"}, "bader_charges_e": {"Cu63": 0.14, "Cu64": -0.27, "Al65": 2.02, "C81": -0.3, "sum over the atoms from the gas": 0.22}, "work_function_eV": 4.28, "dipole_e_Å": 0.33, "other_bonds_since_the_reactants": "Cu59–Al65, Cu60–Al65 and Cu62–C81 formed"}], "notes_on_the_results": {"doubts": ["In the saddle the molecule comes within 2.7 Å of its periodic image, so the values are those of a crowded layer."]}}], "rates": {"about": "Rates are by transition-state theory, from each named method's energies on r²SCAN+rVV10's structures, with a value for each temperature. The spread is the range of the methods' logarithms. rev-vdW-DF2 and optB88-vdW are close kin, so their agreement shows little. Gases are ideal, with their translation, rigid rotation, symmetry number and spin. Calculated vibrations are r²SCAN+rVV10's harmonic ones, of the whole molecule and of the surface's light atoms that it engages. A small imaginary one counts as real, and any under 50 cm⁻¹ is raised to that. Every site is taken to cover 0.2 nm², to match the calculated one, to ignore its neighbours and to trap each molecule that strikes it while it's empty. Desorption follows from that by detailed balance. “At once” marks a constant over kT/h, about 10¹³ s⁻¹, where this theory fails and no spread is given. A reaction's rate is how fast an unreacted site is converted for good, if that were its only reaction. A product can fall back until its by-product leaves, or until a further step uses it up, which is assumed to take a second. Only the time that a site spends unreacted is counted, so a rate can exceed that step's. An H atom that splits off an arriving molecule on a metal is assumed not to return. The rate includes the wait for a molecule, so it can't exceed the collisions, and methods that all reach that limit may still differ on the barrier. Tunnelling, other conformers and a weakly bound molecule's free gliding are left out, so the spread isn't the whole error. These are single steps on an ideal face, and not rates of growth.", "celsius": [150, 250, 350, 450], "gas_pressure_Pa": 10, "log10_collisions_with_a_site_per_second": [4.4, 4.3, 4.3, 4.3], "the_whole_molecule": {"vibrations": "calculated", "entropy_of_adsorption_J_per_mol_K_at_250_C_and_1_bar": -196, "desorption": {"log10_prefactor_per_second_at_250_C": 18.4, "arrhenius_activation_energy_eV_at_250_C": {"r²SCAN+rVV10": 1.41, "rev-vdW-DF2": 0.98, "optB88-vdW": 1.06}, "log10_rate_constant_per_second": {"r²SCAN+rVV10": [1.6, 4.8, 7.0, 8.5], "rev-vdW-DF2": [6.7, 9.0, 10.5, 11.5], "optB88-vdW": [5.8, 8.2, 9.8, 10.9], "spread": [5.1, 4.2, 3.5, 3.0]}}, "log10_share_of_sites_taken_if_it_did_not_react": {"r²SCAN+rVV10": [0.0, -0.6, -2.7, -4.3], "rev-vdW-DF2": [-2.3, -4.6, -6.2, -7.2], "optB88-vdW": [-1.4, -3.9, -5.5, -6.7], "spread": [2.3, 4.0, 3.5, 2.9]}}, "reactions": [{"equation": "AlEt₃ → C₆H₁₄Al* + H*, by C–H scission", "note": "By r²SCAN+rVV10 at 150 °C its H could return within a second, so its rate holds only if that H is carried off.", "vibrations": "calculated", "over_its_transition_state_from_the_bound_molecule": {"log10_prefactor_per_second_at_250_C": 13.3, "arrhenius_activation_energy_eV_at_250_C": {"r²SCAN+rVV10": 0.84, "rev-vdW-DF2": 0.8, "optB88-vdW": 0.79}, "log10_rate_constant_per_second": {"r²SCAN+rVV10": [3.4, 5.3, 6.6, 7.5], "rev-vdW-DF2": [3.8, 5.6, 6.9, 7.8], "optB88-vdW": [3.9, 5.7, 6.9, 7.8], "spread": [0.5, 0.4, 0.3, 0.3]}}, "log10_reverse_rate_constant_per_second": {"r²SCAN+rVV10": [4.9, 6.5, 7.5, 8.3], "rev-vdW-DF2": [6.9, 8.1, 8.9, 9.5], "optB88-vdW": [8.1, 9.1, 9.7, 10.2], "spread": [3.2, 2.6, 2.2, 1.9]}, "log10_chance_that_a_colliding_molecule_reacts_before_it_leaves": {"r²SCAN+rVV10": [0.0, -0.1, -0.6, -1.0], "rev-vdW-DF2": [-2.9, -3.4, -3.6, -3.7], "optB88-vdW": [-1.9, -2.5, -2.9, -3.1], "spread": [2.9, 3.3, 3.0, 2.7]}, "log10_rate_per_site_per_second_if_it_were_the_only_reaction": {"r²SCAN+rVV10": [3.3, 4.2, 3.7, 3.2], "rev-vdW-DF2": [1.5, 1.0, 0.7, 0.5], "optB88-vdW": [2.5, 1.8, 1.4, 1.1], "spread": [1.8, 3.2, 3.0, 2.7]}}, {"equation": "AlEt₃ → AlEt₂* + Et*", "note": "By r²SCAN+rVV10 at 150 °C its product mostly falls back, so its rate rests on the assumed further step, and would be higher if that is quicker, as when its parts move apart on the metal or one of them desorbs.", "vibrations": "calculated", "over_its_transition_state_from_the_bound_molecule": {"log10_prefactor_per_second_at_250_C": 12.5, "log10_rate_constant_per_second": {"r²SCAN+rVV10": [10.8, 11.2, 11.4, 11.5], "rev-vdW-DF2": [10.7, 11.0, 11.3, 11.5], "optB88-vdW": [10.4, 10.8, 11.1, 11.3], "spread": [0.4, 0.4, 0.3, 0.2]}}, "log10_rate_per_site_per_second_if_it_were_the_only_reaction": {"r²SCAN+rVV10": [0.6, 0.1, -2.0, -3.5], "rev-vdW-DF2": [-1.9, -4.1, -5.6, -6.6], "optB88-vdW": [-1.3, -3.6, -5.1, -6.2], "spread": [2.5, 4.2, 3.6, 3.1]}}]}, "notes_on_the_results": {"doubts": ["The bound molecule comes within 2.8 Å of its periodic image, so its energy includes that contact."]}, "run_times": ["placing of the adsorbate's starts, by geometry alone: 4 s on 4 vCPUs (AMD EPYC).", "relaxations with a learned potential, and not DFT, 2 runs (86 atoms): 1 to 27 s each on one shared H100.", "anneals by molecular dynamics, and relaxations with a learned potential, and not DFT, 3 runs (86 atoms): 57 to 76 s each on one shared H100.", "search for poses with the learned potential PET-MAD-S 1.6.0 and D3 (86 atoms): 752 s on 16 vCPUs (Intel Xeon).", "r²SCAN+rVV10 relaxation, with the learned potential PET-MAD choosing the steps, 9 runs (64 to 86 atoms): 88 to 1,947 s each on 16 vCPUs (AMD EPYC, Intel Xeon).", "r²SCAN+rVV10 single point, with a search for lower electronic states, 10 runs (64 to 86 atoms): 512 to 2,547 s each on 16 vCPUs (AMD EPYC, Intel Xeon).", "r²SCAN+rVV10 relaxation of a molecule in the DFT code, with the learned potential PET-MAD choosing the steps (22 atoms): 40 s on 8 vCPUs (AMD EPYC).", "r²SCAN+rVV10 single point of a molecule in the DFT code, with a search for lower electronic states (22 atoms): 35 s on 8 vCPUs (AMD EPYC).", "search for the step's paths with the learned potential PET-MAD and D3(BJ), 2 runs (86 atoms): 2,336 to 4,012 s each on 16 vCPUs (AMD EPYC, Intel Xeon).", "r²SCAN+rVV10 search for saddles and their ends in the DFT code, with the learned potential PET-MAD choosing the steps, 2 runs (86 atoms): 2,644 to 14,362 s each on 32 vCPUs (Intel Xeon).", "rev-vdW-DF2 single point of a molecule in the DFT code, with a search for lower electronic states (22 atoms): 35 s on 8 vCPUs (AMD EPYC).", "optB88-vdW single point of a molecule in the DFT code, with a search for lower electronic states (22 atoms): 35 s on 8 vCPUs (AMD EPYC).", "RPBE single point of a molecule in the DFT code, with a search for lower electronic states (22 atoms): 47 s on 8 vCPUs (Intel Xeon).", "rev-vdW-DF2 single point, with a search for lower electronic states, 3 runs (64 to 86 atoms): 217 to 1,164 s each on 16 vCPUs (AMD EPYC, Intel Xeon).", "optB88-vdW single point, with a search for lower electronic states, 3 runs (64 to 86 atoms): 224 to 446 s each on 16 vCPUs (AMD EPYC).", "RPBE single point, with a search for lower electronic states, 3 runs (64 to 86 atoms): 202 to 1,595 s each on 16 vCPUs (AMD EPYC, Intel Xeon).", "rev-vdW-DF2 single points on 3 structures in the DFT code, with a search for lower electronic states, 2 runs (86 atoms): 1,054 to 1,284 s each on 16 vCPUs (AMD EPYC).", "optB88-vdW single points on 3 structures in the DFT code, with a search for lower electronic states, 2 runs (86 atoms): 1,055 to 4,434 s each on 16 vCPUs (AMD EPYC, Intel Xeon).", "RPBE single points on 3 structures in the DFT code, with a search for lower electronic states, 2 runs (86 atoms): 880 to 1,257 s each on 16 vCPUs (AMD EPYC).", "r²SCAN+rVV10 force constants by finite differences in the DFT code, 10 runs (86 atoms): 2,806 to 10,574 s each on 16 vCPUs (AMD EPYC, Intel Xeon).", "r²SCAN+rVV10 force constants by finite differences in the DFT code (22 atoms): 3,527 s on 8 vCPUs (Intel Xeon)."]}